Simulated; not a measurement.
{"formula": "Ni2TiSi", "space_group": "P6_3/mmc", "property": "relaxed structure and formation energy", "method": {"name": "r²SCAN", "program": "dft", "known_error": "On alloys and other crystals with few anions or none in our tests, it missed measured formation enthalpies by 0.05 eV per atom and volumes by 1.5% on average. Its competing phases and elements may have used one too. Put on one zero, their energies agreed within 0.13 meV per atom in nine of ten, but about one magnetic run in fifty ended in another state."}, "notes": ["A learned potential took the relaxation's first steps, and DFT finished it. No distortion of lower symmetry was looked for, except any that an order of spins or orbitals brings, so the crystal may be unstable against one.", "The hull is built from a list of measured and predicted phases of these elements, in the same method. Most of those were relaxed by a learned potential and then loosely by DFT, which in a few left the potential's cell as it was.", "In our tests the cohesive energies of 22 transition metals missed by 0.4 eV per atom on average, and a compound carries its elements' errors in proportion.", "The states at the Fermi level are averaged over about 0.1 eV."], "values": {"formation_energy_eV_per_atom": -0.703, "energy_above_hull_meV_per_atom": 43, "cohesive_energy_eV_per_atom": 5.37, "band_gap_eV": 0.0, "states_at_fermi_level_per_eV_per_atom": 0.74, "unenhanced_sommerfeld_coefficient_mJ_per_K2_per_mol_of_atoms": 1.75, "density_g_per_cm3": 6.5, "volume_Å3_per_atom": 12.35, "magnetic_order": "none", "dimensions_of_bonding": 3, "is_polar": false, "nearest_neighbours_Å": {"Ni–Si": 2.32, "Ni–Ti": 2.55}, "neighbours": {"Ni": "3 Si at 2.32 Å, 4 Ni (1 at 2.54 and 3 at 2.57 Å) and 4 Ti (1 at 2.55 and 3 at 2.57 Å)", "Ti": "8 Ni (2 at 2.55 and 6 at 2.57 Å) and 6 Si at 2.94 Å", "Si": "6 Ni at 2.32 Å and 6 Ti at 2.94 Å"}, "shortest_distances_of_other_pairs_Å": {"Si–Si": 3.82, "Ti–Ti": 3.86}, "lowest_mixture_of_other_formulas": [{"formula": "Ti6Ni16Si7", "space_group": "Fm-3m", "share_of_atoms": 0.604, "formation_energy_eV_per_atom": -0.723, "structure_is_from": "the Materials Project"}, {"formula": "TiNiSi", "space_group": "Pnma", "share_of_atoms": 0.312, "formation_energy_eV_per_atom": -0.867, "structure_is_from": "the Materials Project"}, {"formula": "TiNi3", "space_group": "P6_3/mmc", "share_of_atoms": 0.083, "formation_energy_eV_per_atom": -0.465, "structure_is_from": "the Materials Project"}], "energy_above_that_mixture_meV_per_atom": 43}, "structure": {"cell": {"a": 3.864, "c": 7.641}, "sites": [["Ni", "4f", "1/3", "2/3", 0.584], ["Ti", "2c", "1/3", "2/3", 0.25], ["Si", "2a", 0, 0, 0]], "relaxed_in": "r²SCAN", "before_relaxation": {"source": "a calculated one from the Alexandria database", "space_group": "P6_3/mmc", "cell": {"a": 3.898, "c": 7.701}, "sites": [["Ni", "4f", "1/3", "2/3", 0.5846], ["Ti", "2c", "1/3", "2/3", 0.25], ["Si", "2a", 0, 0, 0]]}}, "notes_on_the_results": {"notes": ["The formation energy is relative to ferromagnetic fcc Ni, ω-Ti (lower in r²SCAN than its usual form) and diamond Si.", "Learned potentials relaxed some other structures of this formula and put them higher, and DFT didn't calculate them. The nearest is in space group Fm-3m, and is estimated to lie about 60 meV per atom higher.", "The relaxed crystal is itself among the listed phases, one from Alexandria.", "No lower state came from starting with parallel or opposed spins. The relaxation ended with a net 0.17 μB in its cell of 8 atoms, which counts as only a trace, so the final run had no spin."]}, "run_times": {"relaxation_and_ground_state": ["The learned potential PET-OMat, first guess at the structure, which DFT may not use (8 atoms): 6 s on 4 vCPUs (Intel Xeon).", "r²SCAN single point, 12 runs: from 4 s (8 atoms, 405 k-points, light settings) to 73 s (16 atoms, 250 k-points, spin-polarised, light settings) on 4 vCPUs, summing to 3.1 min.", "r²SCAN relaxation, 2 runs (8 atoms, 500 k-points, spin-polarised, 6 steps): 28 to 48 s each on 4 vCPUs.", "r²SCAN single point with band energies (8 atoms, 500 k-points, bands at 189 k-points): 12 s on 4 vCPUs (Intel Xeon 6975P-C).", "Together these used 19 vCPU-minutes."]}}